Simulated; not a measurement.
{"formula": "BaSe", "space_group": "Fm-3m", "property": "the bulk modulus, at the volume where the RPA's energy is least", "method": {"name": "the RPA on the bulk modulus, starting from the crystal as relaxed in r²SCAN+rVV10", "program": "VASP 6.6.1; our DFT code", "by_quantity": ["bulk modulus: RPA"], "in_general": "Exact exchange plus correlation in the random-phase approximation (RPA), on r²SCAN's orbitals, at five volumes, without vibrations. The ground state's own method gives the curve's shape. Against measurements listed by Goldzak et al. (2022) and Levämäki et al. (2014), it missed on average by 2% for seven simple insulators, 4% for ten nonmagnetic transition metals and 7% for five soft metals. r²SCAN missed by 3, 8 and 6%. VASP gives the exchange and correlation energies, or our DFT code for a soft metal, and in a check the other repeats them. Our own scripts choose the cells, combine and extrapolate the runs, and fit the curve.", "caveats": ["The error is judged from the energies' scatter and their changes with the settings, and from the error of the volume, on which a modulus depends steeply. It leaves out the RPA's own error."]}, "notes": ["VASP calculated the energy by the RPA, with exact exchange, on r²SCAN's orbitals, at 29.53, 32.64, 36.07, 39.87 and 44.06 Å³ per atom.", "The error is judged from the energies' scatter and their changes with the settings, and from the error of the volume, on which a modulus depends steeply. It leaves out the RPA's own error. The calculations went as far as 125 k-points."], "structure": {"cell": {"a": 6.608}, "sites": [["Ba", "4a", 0, 0, 0], ["Se", "4b", 0.5, 0.5, 0.5]], "relaxed_in": "r²SCAN+rVV10", "starting_structure": "a measured one from the Crystallography Open Database"}, "values": {"bulk_modulus_by_the_RPA_in_GPa": 41}, "notes_on_the_results": {"notes": ["Bulk modulus by the RPA: 41 ± 3 GPa, at zero pressure and without vibrations. That is at 36.00 Å³ per atom, where its energy is least.", "From the same cells r²SCAN+rVV10 gives 41 GPa, at its own 36.07 Å³ per atom.", "At those volumes the RPA's energy lies 214, 48, 0, 45 and 161 meV per atom above the lowest of them, and r²SCAN+rVV10's figures are 216, 50, 0, 42 and 156.", "r²SCAN+rVV10's curve is scaled and tilted to fit the RPA's energies, which scatter about it by 0.5 meV per atom. The symmetry is kept, so nothing here tests whether the crystal is stable."], "on_the_method": {"uncertainty_of_the_calculation": {"bulk modulus": "2.3 GPa"}}}, "run_times": {"this_calculation": ["Our DFT code, r²SCAN+rVV10 relaxation in a fixed cell, 5 runs (2 atoms, 8×8×8 k-mesh, 1 step): 3 to 13 s each on 4 vCPUs, summing to 27 s."]}}